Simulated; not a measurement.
{"formula": "Zn2TeSe", "space_group": "Cm", "property": "point defect", "of": {"defect": "Eu on Zn's site", "site": ["Zn", "2a", 0.7463, 0, 0.2215]}, "method": {"name": "HSE06 supercell at one k-point, with the atoms held where r²SCAN+rVV10 left them after a search in PBEsol, and corrected for its size", "program": "VASP 6.6.1, with our DFT code for the band gap and the permittivities, and pydefect 0.10.1 for the correction", "known_error": "Levels of a 4f shell weren't checked against measurement, but in r²SCAN Eu's lay 1.1 and 2.9 eV nearer the valence band, in two crystals, than an empirical model of spectra puts them."}, "notes": ["Charges from +3 to −1 were calculated, in a supercell of 48 atoms whose images lie 11.0 Å apart. There, at one mean-value k-point, away from Γ, VASP relaxed 21 defect structures with PBEsol, and then, with r²SCAN+rVV10, the best at each charge that the defect held. A relaxation stops, often at its first step in the second functional, once it is predicted to gain under 4 meV more in the first or 8 meV in the second, and that gain is counted. One that runs out of steps may have up to 50 meV left. The size correction (after Kumagai and Oba) uses a static permittivity of 9.9 to 10.1 by axis. Of three sites it is on the one that is lowest at a charge of +1, by 0.16 and 0.61 eV in PBEsol. Its other charges were started only there, and on another site its levels may differ. Of the four sites that Zn has, only three were calculated.", "Each charge's spin was set by Hund's rule.", "The remaining notes are on the crystal's structure and ground state.", "The gap in r²SCAN+rVV10 is typically 20 to 30% too narrow, by our tests.", "With spin–orbit coupling a gap in r²SCAN+rVV10 is usually too narrow, so it needn't be nearer the real one than the gap without."], "caution": "Some of these results are doubtful; see the notes after them.", "values": {"stable_charges": null, "transition_levels": null}, "structure": {"cell": {"a": 13.736, "b": 4.154, "c": 7.17, "beta": 100.22}, "sites": [["Zn", "2a", 0, 0, 0], ["Zn", "2a", 0.2363, 0, 0.7482], ["Zn", "2a", 0.4827, 0, 0.4668], ["Zn", "2a", 0.7463, 0, 0.2215], ["Te", "2a", 0.4301, 0, 0.8009], ["Te", "2a", 0.6761, 0, 0.54], ["Se", "2a", 0.1819, 0, 0.0543], ["Se", "2a", 0.9276, 0, 0.2906]], "relaxed_in": "r²SCAN+rVV10", "starting_structure": "a calculated one from the Alexandria database"}, "ground_state": {"method": "r²SCAN+rVV10", "program": "our DFT code", "energy_above_hull_meV_per_atom": 18, "magnetic_order": "none"}, "notes_on_the_results": {"notes": ["VASP then ran HSE06 on two of the defect's structures and on the perfect cell, with the atoms held. Those are the states that were stable in r²SCAN or might become so, with any other spin that lay lowest in PBEsol but that neither of the two could hold, and the hybrid hasn't tested any other charge. The valence-band top is the perfect cell's highest level, moved by r²SCAN's step from its k-point to the true top, and the gap of 2.1 eV is HSE06's by our DFT code. These values leave out spin–orbit coupling, which narrows the ground state's gap by 0.17 eV.", "Its levels in HSE06 aren't settled, since not every run finished soundly.", "Counting from the valence-band top, the study from r²SCAN+rVV10's energies, in the same gap, has no level in the gap.", "These further numbers aren't settled. HSE06 has only a state at a charge of 0, and so no level.", "Another form of this crystal is 4 meV per atom lower, so this one may be unstable to a distortion that this supercell can't hold."]}, "run_times": {"this_property": ["Our DFT code, r²SCAN single point, 2 runs (8 atoms): 9 s (60 k-points) and 20 s (192 k-points) on 4 vCPUs (AMD EPYC).", "Our DFT code, r²SCAN single point with band energies, 4 runs (8 atoms): from 11 s (60 k-points, bands at 15 k-points) to 27 s (60 k-points, bands at 108 k-points) on 4 vCPUs (AMD EPYC), summing to 63 s.", "Our DFT code, HSE06 single point with band energies (8 atoms, 64 k-points, bands at 1 k-point): 72 s on 16 vCPUs (AMD EPYC).", "Our DFT code, r²SCAN DFPT Γ-point phonons, permittivity and Born charges with their ground state (8 atoms, 80 k-points, 480-point k-mesh for the density and further k-points of its own for the field's response): 2.2 min on 16 vCPUs (AMD EPYC).", "pydefect, finite-size charge corrections, 19 runs: 2 to 3 s each on 4 vCPUs, summing to 40 s.", "Its runs, timed or not, include those on the perfect crystal, and the semilocal search for the defect's structures."]}}